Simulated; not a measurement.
{"formula": "InTaO4", "space_group": "P2/c", "property": "the elastic constants, and the bulk, shear and Young's moduli", "method": {"name": "small strains, starting from the crystal as relaxed in vdW-DF-cx", "program": "VASP 6.6.1", "run_in": "vdW-DF-cx", "as_run": ["VASP strained the relaxed crystal, in vdW-DF-cx."], "in_general": "The cell is strained slightly along each independent direction, its atoms are relaxed, and the elastic constants are read from the stresses, in the ground state's own method and magnetic order. The moduli are Hill's means for a dense polycrystal at 0 K. They say how a perfect crystal gives at first, and nothing of when it yields or breaks. Our DFT code, VASP or ABINIT gives the forces and stresses, and our own scripts fit the constants to them. Outside our DFT code they also relax the atoms, and they correct VASP's stress for its cutoff."}, "notes": ["VASP strained the relaxed crystal, in vdW-DF-cx."], "structure": {"cell": {"a": 4.843, "b": 5.811, "c": 5.171, "beta": 91.27}, "sites": [["In", "2e", 0, 0.1775, 0.25], ["Ta", "2f", 0.5, 0.6728, 0.25], ["O", "4g", 0.2412, 0.1188, 0.5988], ["O", "4g", 0.2845, 0.3985, 0.0632]], "relaxed_in": "vdW-DF-cx", "starting_structure": "a measured one from the Crystallography Open Database"}, "values": {"bulk_modulus_in_GPa": 178, "shear_modulus_in_GPa": 71, "Young's_modulus_in_GPa": 187}, "notes_on_the_results": {"notes": ["Elastic constants in GPa (atoms relaxed under strains of about 1%, x along a and y in the plane of a and b): C₁₁ = 253, C₁₂ = 151, C₁₃ = 148, C₂₂ = 248, C₂₃ = 111, C₃₃ = 291, C₄₄ = 73.9, C₅₅ = 89.9, C₆₆ = 72.9, C₁₅ = 3.9, C₂₅ = −7.0, C₃₅ = 19.7, C₄₆ = −9.4.", "A polycrystal, by Hill's mean: bulk modulus 178 GPa, shear modulus 70.5 GPa, Young's modulus 187 GPa, Poisson's ratio 0.33."]}, "run_times": {"this_calculation": ["The learned potential PET-OMat, finite-difference Hessian to precondition DFT's relaxation, 9 runs (12 atoms): 8 to 13 s each on 4 vCPUs, summing to 88 s.", "VASP, vdW-DF-cx relaxation in a fixed cell for the elastic constants, 9 runs (12 atoms, 128 k-points): from 4.1 min (3 steps) to 13 min (4 steps) on 16 vCPUs, summing to 63 min.", "Together these used 17 vCPU-hours."]}}